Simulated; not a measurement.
{"formula": "Li4Y3ScTe8", "space_group": "R-3m", "property": "relaxed structure and formation energy", "method": {"name": "r²SCAN+rVV10", "program": "dft"}, "notes": ["A learned potential took the relaxation's first steps, and DFT finished it. No distortion of lower symmetry was looked for, except any that an order of spins or orbitals brings, so the crystal may be unstable against one.", "The values with spin–orbit coupling rest on a further run, with no atom moved. All the others leave it out.", "The hull is built from a list of measured and predicted phases of these elements, in the same method. Most of those were relaxed by a learned potential and then loosely by DFT, which in a few left the potential's cell as it was.", "In our tests the cohesive energies of 22 transition metals missed by 0.4 eV per atom on average, and a compound carries its elements' errors in proportion.", "A label such as Li1 counts that element's sites, in the structure's order.", "The formation energy is relative to bcc Li, hcp Y (ferromagnetic in r²SCAN+rVV10, unlike the real metal; the moments lower that metal by about 40 meV per Y atom), hcp Sc (ferromagnetic in r²SCAN+rVV10, unlike the real metal; the moments lower that metal by about 40 meV per Sc atom) and trigonal Te.", "Our list of phases has no other structure of this formula, so none was compared.", "Without spin–orbit coupling, a narrow gap in r²SCAN+rVV10 of a compound of Sb, Te, Hg or Tl can be too wide as well as too narrow.", "With spin–orbit coupling a gap in r²SCAN+rVV10 is usually too narrow, so it needn't be nearer the real one than the gap without."], "caution": "Some of these results are doubtful; see the notes after them.", "values": {"formation_energy_eV_per_atom": -1.488, "energy_above_hull_meV_per_atom": 10, "cohesive_energy_eV_per_atom": 4.22, "band_gap_eV": 1.12, "density_g_per_cm3": 5.08, "volume_Å3_per_atom": 27.81, "magnetic_order": "none", "formation_energy_with_spin_orbit_eV_per_atom": -1.48, "band_gap_with_spin_orbit_eV": 0.83, "dimensions_of_bonding": 3, "is_polar": false, "nearest_neighbours_Å": {"Sc–Te": 2.97, "Li–Te": 3.0, "Y–Te": 3.06}, "neighbours": {"Li1": "6 Te at 3.09 Å [LiTe₆ octahedron]", "Li2": "6 Te at 3.00 Å [LiTe₆ octahedron]", "Y": "6 Te at 3.06 Å [YTe₆ octahedron]", "Sc": "6 Te at 2.97 Å [ScTe₆ octahedron]", "Te1": "3 Li at 3.00 Å and 3 Y at 3.06 Å", "Te2": "1 Sc at 2.97 Å, 3 Li (2 at 3.00 and 1 at 3.09 Å) and 2 Y at 3.06 Å"}, "lowest_mixture_of_other_formulas": [{"formula": "LiYTe2", "space_group": "R-3m", "share_of_atoms": 0.75, "formation_energy_eV_per_atom": -1.532, "structure_is_by_analogy": true}, {"formula": "LiScTe2", "space_group": "P-3m1", "share_of_atoms": 0.25, "formation_energy_eV_per_atom": -1.395, "structure_is_from": "OQMD"}], "energy_above_that_mixture_meV_per_atom": 10}, "structure": {"cell": {"a": 8.568, "c": 20.997}, "sites": [["Li", "3a", 0, 0, 0], ["Li", "9e", 0.5, 0, 0], ["Y", "9d", 0.5, 0, 0.5], ["Sc", "3b", 0, 0, 0.5], ["Te", "6c", 0, 0, 0.2524], ["Te", "18h", 0.1616, 0.8384, 0.5835]], "relaxed_in": "r²SCAN+rVV10", "before_relaxation": {"source": "a calculated one from the Alexandria database", "space_group": "R-3m", "cell": {"a": 8.603, "c": 21.122}, "sites": [["Li", "3a", 0, 0, 0], ["Li", "9e", 0.5, 0, 0], ["Y", "9d", 0.5, 0, 0.5], ["Sc", "3b", 0, 0, 0.5], ["Te", "6c", 0, 0, 0.2526], ["Te", "18h", 0.1615, 0.8385, 0.5837]]}}, "notes_on_the_results": {"notes": ["Through its 6 Te, Li1 shares edges with 6 Li and 6 Y, and corners with 6 Sc. Through its 6 Te, Li2 shares edges with 6 Li, 4 Y and 2 Sc, and corners with 6 Y. Through its 6 Te, Y shares edges with 6 Li, 4 Y and 2 Sc, and corners with 6 Li. Through its 6 Te, Sc shares edges with 6 Li and 6 Y, and corners with 6 Li.", "No moments survive from a start with parallel spins.", "Whether the band gap is direct is left open, since the calculated cell is nearly 4 copies of a smaller one, whose bands it folds together."], "on_the_method": {"known_error": "On compounds with a large volume per atom in our tests, it missed measured formation enthalpies by 0.06 eV per atom and volumes by 1.7% on average. Its competing phases and elements may have used any of our builds. Put on one zero, their energies agreed within 0.13 meV per atom in nine of ten, but about one magnetic run in fifty ended in another state."}}, "run_times": {"relaxation_and_ground_state": ["The learned potential PET-MAD, first guess at the structure, which DFT may not use (16 atoms): 12 s on 4 vCPUs (AMD EPYC).", "r²SCAN+rVV10 single point, 3 runs (16 atoms): from 17 s (16 k-points) to 40 s (108 k-points) on 4 vCPUs (Intel Xeon), summing to 79 s.", "r²SCAN+rVV10 relaxation (16 atoms, 3×3×3 k-mesh, 4 steps): 12 s on 16 vCPUs (Intel Xeon).", "r²SCAN+rVV10 single point with band energies (16 atoms, 3×3×3 k-mesh, bands at 35 k-points): 22 s on 16 vCPUs (AMD EPYC).", "r²SCAN+rVV10 single point with band energies (16 atoms, 3×3×3 k-mesh, bands at 3 k-points): 13 s on 4 vCPUs (Intel Xeon).", "r²SCAN+rVV10+SOC single point with band energies, 2 runs (16 atoms, 16 k-points): 7 s (with a search for the band edges over many further k-points) and 11 s (bands at 8 k-points) on 16 vCPUs (AMD EPYC).", "Together these used 21 vCPU-minutes."]}}